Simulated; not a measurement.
{"formula": "La6RhTe2", "space_group": "P-62m", "property": "relaxed structure and formation energy", "method": {"name": "r²SCAN+rVV10", "program": "dft", "known_error": "On compounds with a large volume per atom in our tests, it missed measured formation enthalpies by 0.06 eV per atom and volumes by 1.7% on average. Its competing phases and elements may have used any of our builds. Put on one zero, their energies agreed within 0.13 meV per atom in nine of ten, but about one magnetic run in fifty ended in another state."}, "notes": ["A learned potential took the relaxation's first steps, and DFT finished it. No distortion of lower symmetry was looked for, except any that an order of spins or orbitals brings, so the crystal may be unstable against one.", "The values with spin–orbit coupling rest on a further run, with no atom moved and the spins started along c. All the others leave it out.", "The hull is built from a list of measured and predicted phases of these elements, in the same method. Most of those were relaxed by a learned potential and then loosely by DFT, which in a few left the potential's cell as it was.", "In our tests the cohesive energies of 22 transition metals missed by 0.4 eV per atom on average, and a compound carries its elements' errors in proportion.", "The states at the Fermi level are averaged over about 0.1 eV.", "A label such as La1 counts that element's sites, in the structure's order.", "The formation energy is relative to double hcp La, fcc Rh and trigonal Te."], "caution": "Some of these results are doubtful; see the notes after them.", "values": {"formation_energy_eV_per_atom": -1.014, "energy_above_hull_meV_per_atom": 13, "cohesive_energy_eV_per_atom": 5.04, "band_gap_eV": 0.0, "states_at_fermi_level_per_eV_per_atom": 0.72, "unenhanced_sommerfeld_coefficient_mJ_per_K2_per_mol_of_atoms": 1.71, "density_g_per_cm3": 7.26, "volume_Å3_per_atom": 30.3, "magnetic_order": "ferromagnetic", "kind_of_order_is_decided_in_this_method": false, "net_moment_μB_per_formula_unit": 0.6, "formation_energy_with_spin_orbit_eV_per_atom": -1.011, "band_gap_with_spin_orbit_eV": 0.0, "dimensions_of_bonding": 3, "is_polar": false, "nearest_neighbours_Å": {"La–Rh": 2.93, "La–Te": 3.34}, "neighbours": {"La1": "4 Te at 3.34 Å, 1 Rh at 3.65 Å and 8 La (2 at 3.66, 4 at 3.77 and 2 at 4.05 Å)", "La2": "2 Rh at 2.93 Å (87° apart), 2 Te at 3.42 Å and 8 La (2 at 3.66, 2 at 3.67 and 4 at 3.77 Å)", "Rh": "9 La (6 at 2.93 and 3 at 3.65 Å)", "Te": "9 La (6 at 3.34 and 3 at 3.42 Å)"}, "lowest_mixture_of_other_formulas": [{"formula": "La2Te", "space_group": "I4/mmm", "share_of_atoms": 0.556, "formation_energy_eV_per_atom": -1.236, "structure_is_from": "Alexandria"}, {"formula": "La7Rh3", "space_group": "P6_3mc", "share_of_atoms": 0.37, "formation_energy_eV_per_atom": -0.552, "structure_is_from": "the Materials Project"}, {"formula": "LaTe", "space_group": "Fm-3m", "share_of_atoms": 0.074, "formation_energy_eV_per_atom": -1.842, "structure_is_from": "the Materials Project"}], "energy_above_that_mixture_meV_per_atom": 13}, "structure": {"cell": {"a": 8.815, "c": 4.052}, "sites": [["La", "3f", 0.4143, 0, 0], ["La", "3g", 0.7598, 0, 0.5], ["Rh", "1a", 0, 0, 0], ["Te", "2d", "1/3", "2/3", 0.5]], "relaxed_in": "r²SCAN+rVV10", "before_relaxation": {"source": "a calculated one from the Alexandria database", "space_group": "P-62m", "cell": {"a": 8.871, "c": 4.052}, "sites": [["La", "3f", 0.4152, 0, 0], ["La", "3g", 0.758, 0, 0.5], ["Rh", "1a", 0, 0, 0], ["Te", "2d", "1/3", "2/3", 0.5]]}}, "notes_on_the_results": {"notes": ["Through its 4 Te, La1 shares edges with 8 La, and corners with 16 La (La–Te–La 68 to 143°). Through its 2 Te, La2 shares edges with 2 La, and corners with 12 La (La–Te–La 68 to 143°). That count leaves out Rh.", "Learned potentials relaxed some other structures of this formula and put them higher, and DFT didn't calculate them, so one may still be lower. The nearest is in space group Pnma, and is estimated to lie about 45 meV per atom higher.", "The relaxed crystal is itself among the listed phases, one from Alexandria.", "The magnetic order is undecided, since the lowest states are too close to rank with confidence. DFT often gives a metal weak moments that the real one lacks, so this one's may not be real.", "Its states at the Fermi level have no value with spin–orbit coupling, since the ground state and the further runs with it and without it don't all have the same net moment, which may or may not be the coupling's doing."]}, "run_times": {"relaxation_and_ground_state": ["The learned potential PET-MAD, first guess at the structure, which DFT may not use (9 atoms): 17 s on 4 vCPUs (AMD EPYC).", "r²SCAN+rVV10 single point, 7 runs (9 atoms): from 14 s (144 k-points, light settings) to 67 s (54 k-points, spin-polarised) on 4 vCPUs (AMD EPYC), summing to 4.9 min.", "r²SCAN+rVV10 single point, 5 runs (spin-polarised): from 22 s (9 atoms, 144 k-points, light settings) to 3.8 min (18 atoms, 80 k-points, light settings) on 16 vCPUs (AMD EPYC), summing to 6.5 min.", "r²SCAN+rVV10 relaxation (9 atoms, 225 k-points, spin-polarised, 6 steps): 53 s on 16 vCPUs (AMD EPYC).", "r²SCAN+rVV10 single point with band energies (9 atoms, 432 k-points, bands at 98 k-points, spin-polarised): 64 s on 16 vCPUs (AMD EPYC).", "r²SCAN+rVV10 single point with density of states (9 atoms, 112 k-points, 896-point k-mesh for the density of states, spin-polarised): 30 s on 16 vCPUs (AMD EPYC).", "r²SCAN+rVV10+SOC single point with density of states (9 atoms, 112 k-points, 896-point k-mesh for the density of states): 1.7 min on 16 vCPUs (AMD EPYC).", "Together these used 3.2 vCPU-hours."]}}